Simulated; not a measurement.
{"formula": "Na2SrGeS4", "space_group": "R3c", "property": "relaxed structure and ground state", "method": {"name": "r²SCAN0", "program": "dft", "in_general": "The crystal is relaxed with density functional theory in a plane-wave PAW code, using r²SCAN0, a hybrid of r²SCAN with a quarter of exact exchange, with spin. DFT starts from a learned potential's guess (PET-MAD or PET-OMat) where that lies near the starting structure, and from the starting structure too where the guess goes far. A few collinear magnetic orders are tried wherever a moment survives, and the relaxation keeps the starting symmetry unless such an order lowers it. All this is at 0 K, for perfectly ordered crystals, without zero-point energy, spin–orbit coupling, a Hubbard U or long-range dispersion forces. Here r²SCAN relaxes each crystal first and searches its magnetic orders. r²SCAN0 then relaxes it again on a coarser k-mesh, and its energy is corrected to the usual mesh by the change that r²SCAN shows between the two. In HSE06, where we tested it, that leaves an error of about 2 meV per atom in an insulator, and up to 20 in a metal. Where both functionals give a crystal no moments and a gap of over 0.15 eV, and r²SCAN shows that the coarser mesh displaces its structure, that is corrected in the same way.", "caveats": ["r²SCAN0 is meant for wide gaps. In our tests, those that it put under 5 eV were 0.8 eV too wide on average."]}, "structure": {"cell": {"a": 23.62, "c": 6.924}, "sites": [["Na", "18b", 0.0066, 0.4649, 0], ["Na", "18b", 0.0675, 0.3583, 0.8127], ["Sr", "18b", 0.145, 0.0104, 0.2737], ["Ge", "18b", -0.0004, 0.1912, 0.7779], ["S", "18b", 0.002, 0.253, 0.5328], ["S", "18b", 0.0083, 0.107, 0.683], ["S", "18b", 0.0738, 0.2535, 0.9904], ["S", "18b", 0.185, 0.4258, 0.6101]], "relaxed_in": "r²SCAN0", "starting_structure": "a measured one from the Crystallography Open Database", "before_relaxation": {"space_group": "R3c", "cell": {"a": 23.543, "c": 6.946}, "sites": [["Na", "18b", 0.0043, 0.465, 0], ["Na", "18b", 0.0636, 0.3544, 0.8247], ["Sr", "18b", 0.1475, 0.0087, 0.2852], ["Ge", "18b", 0.0008, 0.1892, 0.7867], ["S", "18b", 0.0023, 0.2504, 0.5418], ["S", "18b", 0.0067, 0.1022, 0.6912], ["S", "18b", 0.0779, 0.2486, 0.9951], ["S", "18b", 0.1849, 0.4273, 0.6203]]}}, "values": {"volume_Å3_per_atom": 23.23, "density_g_per_cm3": 2.99, "formation_energy_eV_per_atom": -1.435, "band_gap_eV": 4.91, "least_direct_gap_eV": 4.91, "magnetic_order": "none"}, "measured": ["Measured at an unlisted temperature: a = 23.543 Å and c = 6.946 Å (Wu et al., Chemical Science, 2019; COD 1550650). The relaxed volume is 0.3% larger. In the measured cell, the relaxed fractional coordinates put every atom within 0.19 Å of its measured place."], "notes_on_the_results": {"notes": ["Relaxed Na₂SrGeS₄: space group R3c, 48 atoms in the primitive cell, 23.23 Å³ per atom, 2.99 g/cm³", "Neighbours: Na1 has 6 S at 2.80 to 2.99 Å [NaS₆ octahedron, angles 78 to 99°]. Na2 has 6 S at 2.79 to 3.29 Å. Sr has 7 S at 2.99 to 3.21 Å. Ge has 4 S (2 at 2.20, 1 at 2.21 and 1 at 2.22 Å) [GeS₄ tetrahedron, angles 103 to 114°]. S1 has 1 Ge at 2.22 Å, 5 Na at 2.89 to 3.29 Å and 1 Sr at 3.21 Å. S2 has 1 Ge at 2.20 Å and 3 Sr (1 at 2.99, 1 at 3.02 and 1 at 3.05 Å). S3 has 1 Ge at 2.20 Å, 4 Na (2 at 2.83, 1 at 2.84 and 1 at 3.10 Å) and 1 Sr at 3.18 Å. S4 has 1 Ge at 2.21 Å, 3 Na (1 at 2.79, 1 at 2.80 and 1 at 2.99 Å) and 2 Sr at 3.12 Å. The shortest Na–Na distance is 3.34 Å, Na–Ge 3.41 Å, Sr–Ge 3.65 Å and Na–Sr 3.65 Å.", "DFT ends in this structure both from the starting structure and from a learned potential's guess. Those two relaxations were in r²SCAN, from whose result r²SCAN0 went on.", "Formation energy: −1.435 eV per atom, from bcc Na (space group Im-3m), fcc Sr (space group Fm-3m, ferromagnetic in the lowest state that our search found in r²SCAN0, unlike the real metal), Ge (space group Fd-3m) and orthorhombic S₈ (space group Fddd).", "Magnetism: no moments.", "r²SCAN had relaxed the crystal to 23.42 Å³ per atom.", "Band gap (r²SCAN0): 4.91 eV, direct, at Γ. On this structure r²SCAN's gap is 3.28 eV, and direct. r²SCAN0 is meant for wide gaps. In our tests, those that it put under 5 eV were 0.8 eV too wide on average."]}, "run_times": {"this_calculation": ["The learned potential PET-MAD, first guess at the structure, which DFT may not use (48 atoms): 16 s on 4 vCPUs (Intel Xeon).", "r²SCAN single point, 4 runs (48 atoms): from 26 s (8 k-points, spin-polarised) to 65 s (54 k-points) on 16 vCPUs, summing to 2.6 min.", "r²SCAN single point (48 atoms, 4 k-points): 34 s on 4 vCPUs (Intel Xeon).", "r²SCAN relaxation, 2 runs (48 atoms, 5 steps): 48 s (7 k-points) and 55 s (8 k-points) on 16 vCPUs (Intel Xeon).", "r²SCAN0 relaxation (48 atoms, 4 k-points, 4 steps): 76 s on 32 vCPUs (AMD EPYC).", "r²SCAN single point with band energies, 2 runs (48 atoms, 8 k-points): 41 s (bands at 9 k-points) and 66 s (bands at 26 k-points) on 16 vCPUs.", "r²SCAN0 single point with band energies (48 atoms, 7 k-points, bands at 2 k-points): 64 s on 32 vCPUs (AMD EPYC).", "Together these used 2.9 vCPU-hours."]}}